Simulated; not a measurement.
{"formula": "Na2PdF6", "space_group": "P321", "property": "spin–orbit splittings at the band edges", "method": {"name": "r²SCAN with spin–orbit coupling", "program": "dft", "known_error": "In our tests on 11 semiconductors with no atom heavier than tellurium, r²SCAN's split-off energies were typically 5% under the measured ones (in Carrier and Wei, arXiv:cond-mat/0403409), while its gaps are usually too narrow, and its spin splittings have had only one test against measurement (Sakano et al., arXiv:1205.3005)."}, "notes": ["The bands, and so the gap, were made self-consistent with spin–orbit coupling, with no atom moved.", "Coordinates of k are in the reciprocal axes of the conventional cell.", "The remaining notes are on the crystal's structure and ground state.", "In our tests on compounds of Rh, Ir, Pd, Pt or Au with oxygen or a halogen, the gap in r²SCAN was typically 30 to 50% narrower than HSE06's, which may itself be too wide."], "structure": {"cell": {"a": 9.215, "c": 5.134}, "sites": [["Na", "3e", 0.3691, 0, 0], ["Na", "3f", 0.7034, 0, 0.5], ["Pd", "1a", 0, 0, 0], ["Pd", "2d", "1/3", "2/3", 0.5038], ["F", "6g", 0.0931, 0.1993, 0.7927], ["F", "6g", 0.1368, 0.5871, 0.7161], ["F", "6g", 0.221, 0.469, 0.2922]], "relaxed_in": "r²SCAN", "starting_structure": "a calculated one from the Materials Project"}, "values": {"r²SCAN_gap_without_the_coupling_eV": 2.79, "r²SCAN_gap_with_the_coupling_eV": 2.76, "valence_top_at": "near k = (0.08, 0, 0.5)", "conduction_bottom_at": "L", "valence_spin_splitting_meV": 4, "valence_spin_splitting_coefficient_α_eV_Å": "under 0.05", "conduction_spin_splitting_meV": 0, "conduction_spin_splitting_coefficient_α_eV_Å": "under 0.05"}, "ground_state": {"method": "r²SCAN", "program": "dft", "energy_above_hull_meV_per_atom": 0, "magnetic_order": "none"}, "notes_on_the_results": {"notes": ["Without the coupling, neither edge is a threefold level that lies clear of the other bands, so no split-off energy is given.", "Spins at the valence edge: the band's two branches lie 3.8 meV apart. The edge lies 0.066 Å⁻¹ from A, where time reversal makes them meet, and 1.2 meV higher than the band there. Near A they have no splitting that is linear in k, or one with a coefficient under 0.05 eV Å. The fit gives about 0.029, which is too small to be resolved here.", "Spins at the conduction edge: the band's two branches lie within 1 meV of each other. Near L they have no splitting that is linear in k, or one with a coefficient under 0.05 eV Å. The fit gives about 0.012, which is too small to be resolved here."]}, "run_times": {"this_property": ["r²SCAN+SOC single point with band energies (27 atoms, 36 k-points, with a search for the band edges over many further k-points): 2.3 min on 16 vCPUs (Intel Xeon)."]}}